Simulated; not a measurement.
{"formula": "BaTiO3", "space_group": "Amm2", "property": "surface energy and band edges", "of": {"face": "(1 0 0)", "terminations": ["TiO2, with BaO at 1.98 Å beneath it as cut", "BaO, with TiO2 at 1.98 Å beneath it as cut"]}, "method": {"name": "r²SCAN on a slab, with HSE06 for the band edges that are marked so", "program": "dft", "known_error": "In our tests on ten faces, ionisation energies were on average 0.4 eV off in HSE06 and 0.8 in r²SCAN, and up to 1.1 and 1.7 too low (MgO), and seven faces' affinities 0.3 and 0.4 eV off on average, and up to 0.9 and 1.2; the surface energy is untested."}, "notes": ["Those differ slightly, which adds to the error of any difference between the runs, and can by itself fail a check.", "The band edges are the crystal's own, and leave out the face's states in the gap, which either side may hold.", "The cut breaks 24.3 Ba–O (2.80 to 2.88 Å) and 6.1 Ti–O (1.99 Å) bonds per nm², for the two new faces together.", "The slab's two sides differ, so its energy and stress are their means, and any pair of numbers is in the order of the terminations.", "The slab is bare and stoichiometric. A learned potential (PET-OMat) chose its cut and starting positions, from which r²SCAN relaxed it, with its middle held. A reconstruction may have been missed.", "The remaining notes are on the crystal's structure and ground state.", "The gap in r²SCAN is typically 20 to 30% too narrow, by our tests."], "structure": {"cell": {"a": 3.963, "b": 5.716, "c": 5.749}, "sites": [["Ba", "2a", 0, 0, 0], ["Ti", "2b", 0.5, 0, 0.4844], ["O", "2a", 0, 0, 0.5181], ["O", "4e", 0.5, 0.243, 0.2713]], "relaxed_in": "r²SCAN", "starting_structure": "a measured one from the Crystallography Open Database", "slab": {"atoms": 30, "thickness_A": 23.8, "surface_cell": {"a": 4.05, "b": 4.05, "gamma": 90.3}}}, "values": {"mean_surface_energy_J_per_m2": 1.13, "ionisation_energy_eV": [6.73, 3.09], "electron_affinity_eV": [4.07, 0.43], "ionisation_energy_hse06_eV": [7.36, 3.75], "electron_affinity_hse06_eV": [3.62, 0.01], "filled_surface_states_above_valence_top_eV": 0.79, "mean_tensile_surface_stress_averaged_over_directions_N_per_m": 1.9, "outer_atoms_move_out_from_slab_middle_A": [{"Ti": -0.11, "O": 0.01}, {"Ba": -0.1, "O": -0.04}]}, "measured": ["Measured on BaTiO3 (phase not stated): electron affinity 3.82 eV (conduction band minimum relative to vacuum).", "Measured on BaTiO3 (P4mm): electron affinity 3.82 eV."], "ground_state": {"method": "r²SCAN", "program": "dft", "energy_above_hull_meV_per_atom": 0, "magnetic_order": "none"}, "notes_on_the_results": {"notes": ["Another cut of this face gives 1.24 J/m²."]}, "run_times": {"this_property": ["The learned potential PET-OMat, first guess at the structure, which DFT may not use (5 atoms): 9 s on 4 vCPUs (AMD EPYC).", "The learned potential PET-OMat, screening and relaxations of candidate slabs, 4 runs (at most 128 atoms): from 31 s (1 face) to 2.4 min (12 faces) on 16 vCPUs, summing to 4.2 min.", "r²SCAN single point, 14 runs: from 4 s (5 atoms, 175 k-points) to 68 s (35 atoms, 24 k-points, cell with vacuum) on 4 vCPUs (AMD EPYC), summing to 5.5 min.", "r²SCAN single point, 5 runs: from 19 s (40 atoms, 15 k-points, cell with vacuum) to 4.5 min (90 atoms, 42 k-points, cell with vacuum) on 16 vCPUs (AMD EPYC), summing to 7.0 min.", "r²SCAN relaxation in a fixed cell, 6 runs (cell with vacuum): from 14 s (20 atoms, 16 k-points, 6 steps) to 41 s (60 atoms, 8 k-points, 7 steps) on 16 vCPUs (AMD EPYC), summing to 2.3 min.", "r²SCAN single point with band energies, 3 runs (cell with vacuum): from 26 s (30 atoms, 25 k-points, bands at 34 k-points) to 81 s (60 atoms, 15 k-points, bands at 35 k-points) on 16 vCPUs (AMD EPYC), summing to 2.8 min.", "r²SCAN single point with band energies, 2 runs (5 atoms, bands at 1 k-point): 4 s (108 k-points) and 5 s (128 k-points) on 4 vCPUs (AMD EPYC).", "HSE06 single point with band energies (5 atoms, 128 k-points, bands at 1 k-point): 9 s on 16 vCPUs (AMD EPYC).", "HSE06 single point, 3 runs (cell with vacuum): from 46 s (20 atoms, 9 k-points) to 3.9 min (40 atoms, 6 k-points) on 16 vCPUs (AMD EPYC), summing to 8.0 min.", "r²SCAN single point, 2 runs (30 atoms, cell with vacuum): 32 s (30 k-points) and 1.9 min (196 k-points) on 16 vCPUs (AMD EPYC).", "Together these used 7.5 vCPU-hours.", "These runs were for 5 cuts of its faces together."]}}